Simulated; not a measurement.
{"formula": "Sn2GeF8", "space_group": "C2/m", "property": "dielectric response", "method": {"name": "r²SCAN perturbation theory for the field, and r²SCAN+rVV10 finite displacements for the vibrations, at 0 K", "program": "dft", "known_error": "In our tests against measurements, in r²SCAN, electronic permittivities of main-group and closed-shell compounds were typically 4% too high (65 crystals)."}, "notes": ["The indices and the reflectance, at normal incidence, hold well below the gap and above the vibrations, and the polarisability is by Clausius and Mossotti's relation. A single permittivity is a mean over directions, and the single index and the reflectance follow from the mean electronic permittivity. The principal indices are listed lowest first, and the birefringence is their spread.", "Tensors have x along a and y in the plane of a and b, and a Born tensor is that of the atom at its site's listed position, with a row for each direction of the field. An element's sites are numbered in the structure's order.", "The listed frequencies are harmonic, at Γ and transverse, with each degenerate set given once, and a negative one is imaginary. Stability away from Γ wasn't calculated.", "The values leave out spin–orbit coupling.", "The remaining notes are on the crystal's structure and ground state.", "The gap of a halide in r²SCAN+rVV10 is typically 25 to 35% too narrow, by our tests."], "structure": {"cell": {"a": 9.406, "b": 7.13, "c": 5.32, "beta": 105.67}, "sites": [["Sn", "4i", 0.355, 0, 0.7097], ["Ge", "2a", 0, 0, 0], ["F", "4i", 0.1148, 0, 0.7795], ["F", "4i", 0.3999, 0, 0.1167], ["F", "8j", 0.1152, 0.1785, 0.1966]], "relaxed_in": "r²SCAN+rVV10", "starting_structure": "a calculated one from the Alexandria database"}, "values": {"static_permittivity": null, "electronic_permittivity": 2.74, "ionic_permittivity": null, "refractive_index": 1.65, "principal_refractive_indices": [1.625, 1.668, 1.671], "birefringence": 0.047, "reflectance_below_the_gap": 0.061, "electronic_polarisability_Å3_per_formula_unit": 15.0, "static_permittivity_tensor": null, "electronic_permittivity_tensor": [[2.78, 0, -0.01], [0, 2.79, 0], [-0.01, 0, 2.64]], "born_charges_e": [{"site": "Sn", "mean": 2.94, "tensor": [[2.85, 0, 0.42], [0, 3.02, 0], [0.32, 0, 2.96]]}, {"site": "Ge", "mean": 4.19, "tensor": [[4.29, 0, -0.45], [0, 4.53, 0], [0.23, 0, 3.74]]}, {"site": "F1", "mean": -1.23, "tensor": [[-2.11, 0, 0.67], [0, -0.68, 0], [0.46, 0, -0.9]]}, {"site": "F2", "mean": -1.26, "tensor": [[-1.29, 0, -0.44], [0, -0.46, 0], [-0.33, 0, -2.02]]}, {"site": "F3", "mean": -1.27, "tensor": [[-0.8, -0.21, -0.21], [-0.32, -2.07, -0.57], [-0.28, -0.37, -0.95]]}], "infrared_active_frequencies_cm-1": [102, 114, 115, 153, 197, 219, 224, 269, 318, 321, 346, 373, 538, 563, 582], "permittivity_that_each_adds": null, "other_optical_frequencies_cm-1": [-30, 79, 90, 118, 135, 164, 168, 274, 296, 312, 316, 394, 404, 450, 614], "highest_polar_longitudinal_frequency_cm-1": 647}, "ground_state": {"method": "r²SCAN+rVV10", "program": "dft", "energy_above_hull_meV_per_atom": 24, "magnetic_order": "none"}, "notes_on_the_results": {"notes": ["Light that passes straight through the layers has indices of 1.668 and 1.671, which differ by 0.004.", "The static permittivity is too unsure to count as a result. A vibration at Γ is imaginary, at 30i cm⁻¹, so in r²SCAN+rVV10 the crystal would distort, unless zero-point motion or heat holds it. The ions' response holds only at a minimum. Moving the atoms along the vibration at 30i cm⁻¹ would lower the space group to P-1. As calculated, the static permittivity would be 13.4 along b, and from 5.28 to 10.5 in the plane of a and c, with a mean of 9.74.", "The lowest optical vibration's kinetic energy is 100% F, and the highest one's 100% F.", "By site, the lowest vibration's kinetic energy is 47% F3 and 45% F1.", "The structure's symmetry forbids piezoelectricity."]}, "run_times": {"this_property": ["r²SCAN+rVV10 finite-difference Γ-point phonons with their ground state (11 atoms, 60 k-points): 85 s on 16 vCPUs (Intel Xeon).", "r²SCAN DFPT permittivity and Born charges with their ground state (11 atoms, 60 k-points, further k-points of its own for the field's response): 9 s on 16 vCPUs (AMD EPYC).", "Together these used 25 vCPU-minutes."]}}